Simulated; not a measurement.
{"formula": "Zr3PdZn2", "space_group": "P4mm", "property": "electric field gradients and quadrupole couplings", "method": {"name": "r²SCAN", "program": "our DFT code", "known_error": "In our tests on 74 crystals, 83 quadrupole couplings of various elements lay typically 10% from the measured ones, and within 25% four times in five, though small ones can be far off."}, "notes": ["The gradients are for atoms at rest. Vzz is the tensor's principal value of largest size. A coupling is the size of eQVzz/h, for the isotope's tabulated quadrupole moment Q (Stone, IAEA, INDC(NDS)-0833, 2021). A site's number counts its element's sites in the structure's order.", "The gradient at Pd is what is left of large parts that cancel. In our repeats of gradients over 0.3 × 10²¹ V/m² that passed our other checks, our DFT code's and VASP's sizes differed by over a quarter at 3 of 36 sites of Pd and 12 of 55 of Pt."], "caution": "Some of these results are doubtful; see the notes after them.", "values": {"sites": {"Zr1": {"Vzz_1e21_V_per_m2": 1.88, "asymmetry": 0.0, "isotope": "91Zr", "quadrupole_coupling_size_MHz": 8.01, "highest_NQR_line_MHz": 2.4}, "Zr2": {"Vzz_1e21_V_per_m2": 1.51, "asymmetry": 0.0, "isotope": "91Zr", "quadrupole_coupling_size_MHz": 6.42, "highest_NQR_line_MHz": 1.93}, "Zr3": {"Vzz_1e21_V_per_m2": 1.82, "asymmetry": 0.0, "isotope": "91Zr", "quadrupole_coupling_size_MHz": 7.74, "highest_NQR_line_MHz": 2.32}, "Pd": {"Vzz_1e21_V_per_m2": -2.45, "asymmetry": 0.0, "isotope": "105Pd", "quadrupole_coupling_size_MHz": 39.0, "highest_NQR_line_MHz": 11.7}, "Zn1": {"Vzz_1e21_V_per_m2": -1.94, "asymmetry": 0.0, "Vzz_axis": "along c (towards a neighbouring Zr)", "isotope": "67Zn", "quadrupole_coupling_size_MHz": 5.72, "highest_NQR_line_MHz": 1.71}, "Zn2": {"Vzz_1e21_V_per_m2": 0.35, "asymmetry": 0.0, "Vzz_axis": "along c (towards a neighbouring Pd)", "isotope": "67Zn", "quadrupole_coupling_size_MHz": 1.04, "highest_NQR_line_MHz": 0.312}}}, "structure": {"cell": {"a": 3.365, "c": 9.876}, "sites": [["Zr", "1a", 0, 0, 0], ["Zr", "1a", 0, 0, 0.3354], ["Zr", "1b", 0.5, 0.5, 0.5411], ["Pd", "1b", 0.5, 0.5, 0.8425], ["Zn", "1a", 0, 0, 0.7085], ["Zn", "1b", 0.5, 0.5, 0.1655]], "relaxed_in": "r²SCAN", "starting_structure": "a calculated one from the Open Quantum Materials Database"}, "ground_state": {"method": "r²SCAN", "program": "our DFT code", "energy_above_hull_meV_per_atom": 54, "magnetic_order": "none"}, "notes_on_the_results": {"notes": ["At Zr1, Zr2, Zr3 and Pd, a coarser mesh of k-points may change the gradient by up to a quarter, or by 0.04 × 10²¹ V/m² where it is small."]}, "run_times": {"this_property": ["Our DFT code, r²SCAN single point with electric field gradients (6 atoms, 3,468 k-points): 28 s on 16 vCPUs (AMD EPYC).", "Our DFT code, r²SCAN single point with electric field gradients (6 atoms, 1,800 k-points): 52 s on 4 vCPUs (Intel Xeon).", "Together these used 11 vCPU-minutes."]}}